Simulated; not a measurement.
{"formula": "Y5Rh", "space_group": "C2/m", "property": "magnetic ground state among collinear orders", "method": {"name": "r²SCAN", "program": "dft", "known_error": "On metals with no moment on V to Ni or in an f shell in our tests, it told rightly whether a magnet has a net moment or is an antiferromagnet in 4 of 7, gave moments to 7 of 18 that have no magnetic order, and made weak magnets' moments several times too large. Its competing phases and elements may have used any of our builds. Put on one zero, their energies agreed within 0.13 meV per atom in nine of ten, but about one magnetic run in fifty ended in another state."}, "notes": ["The moments are spins alone, and a site's is that within a sphere whose radius is about 0.4 of its atom's shortest bond.", "A label such as Y1 counts that element's sites, in the structure's order.", "r²SCAN can give a metal moments that are too large, or that the real one lacks, and can choose the wrong order."], "caution": "Some of these results are doubtful; see the notes after them.", "values": {"magnetic_order": "antiferromagnetic", "kind_of_order_is_decided_in_this_method": true, "net_moment_μB_per_formula_unit": 0.0, "site_moments_μB": {"Y1": [0.36, -0.36], "Y2": [0.07, -0.07], "Y3": [0.05, -0.05]}, "list_of_orders": [{"order": "the ground state's order (spins opposed in all of the Y1–Y1 pairs at 6.35 Å)", "energy_meV_per_magnetic_atom": -16.1}, {"order": "spins opposed in all of the Y2–Y2 pairs at 5.21 Å and none of the Y1–Y1 pairs at 6.35 Å", "energy_meV_per_magnetic_atom": -12.7}, {"order": "parallel spins", "energy_meV_per_magnetic_atom": -2.2}]}, "structure": {"cell": {"a": 12.206, "b": 3.623, "c": 8.493, "beta": 111.86}, "sites": [["Y", "2a", 0, 0, 0], ["Y", "4i", 0.3306, 0, 0.2074], ["Y", "4i", 0.3718, 0, 0.6213], ["Rh", "2c", 0, 0, 0.5]], "relaxed_in": "r²SCAN", "starting_structure": "a calculated one from the Alexandria database"}, "ground_state": {"method": "r²SCAN", "program": "dft", "energy_above_hull_meV_per_atom": 86}, "notes_on_the_results": {"notes": ["By their coarse meshes of k-points, the list's energies can be several meV off.", "Spins are parallel out to 3.62 Å, and opposed in all of the Y1–Y1 pairs at 6.37 Å and in none at 7.25 Å. The spins form alternating (100) layers, 5.7 Å apart.", "This is the lowest state found from 14 collinear starts. The list's distances and energies, per magnetic atom, are from rougher runs with fewer k-points, on the structure relaxed from parallel spins. With the two compared states relaxed and with the full k-points, this state lies 11.2 meV per magnetic atom below the state that is the list's zero. The list leaves out further states, from +5.1 up. The atoms that count as magnetic here are 1/5 of the Y."]}}